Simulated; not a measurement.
{"formula": "K3Ca2UTe6", "space_group": "C2/m", "property": "electric field gradients and quadrupole couplings", "method": {"name": "r²SCAN+rVV10", "program": "dft", "known_error": "In our tests on 74 crystals, none a known magnet or with a U, 83 quadrupole couplings lay typically 10% from the measured ones, but small ones can be far off, and in four salts with nearly degenerate d orbitals Fe's Mössbauer splittings were mostly 1.6 to 3 times too large."}, "notes": ["The gradients are for atoms at rest. Vzz is the tensor's principal value of largest size. A coupling is the size of eQVzz/h, for the isotope's tabulated quadrupole moment Q (Stone, IAEA, INDC(NDS)-0833, 2021). A site's number counts its element's sites in the structure's order.", "Spin–orbit coupling is left out, which can move the gradients at and beside U and Te. In our tests it moved some heavy elements' by next to nothing, and Bi's in Bi₂Se₃ by over half.", "The gradients are those of the magnetic state, whose order, uneven filling of the orbitals or slight distortion can give a site a gradient or an asymmetry that the structure's symmetry forbids. Where it makes a site's atoms differ, the largest is given. An NQR line leaves out the hyperfine field of that order, which would split it.", "The remaining notes are on the crystal's structure and ground state.", "A partly filled 5f shell has several states in r²SCAN, and a calculation can end in one that is up to 0.1 eV per atom above the lowest, with another gap and another ranking of the magnetic orders.", "The ground state's moments on uranium are the spins alone, without the orbital moments that spin–orbit coupling brings. The real moments on uranium, and their order, may be quite different, or they may vanish.", "With moments on an open 5f shell, the gap in r²SCAN+rVV10 was typically one to two thirds of HSE06's in our tests, both without spin–orbit coupling, which may narrow them.", "With spin–orbit coupling a gap in r²SCAN+rVV10 is usually too narrow, so it needn't be nearer the real one than the gap without.", "r²SCAN+rVV10 can choose the wrong magnetic order, or give one to a crystal that really has none."], "caution": "The crystal's structure or ground state is in some doubt; see the notes after the results.", "structure": {"cell": {"a": 7.841, "b": 13.574, "c": 8.473, "beta": 107.95}, "sites": [["K", "2a", 0, 0, 0], ["K", "4g", 0, 0.3279, 0], ["Ca", "4h", 0, 0.1659, 0.5], ["U", "2d", 0, 0.5, 0.5], ["Te", "4i", 0.2556, 0, 0.7133], ["Te", "8j", 0.2289, 0.3414, 0.7116]], "relaxed_in": "r²SCAN+rVV10", "starting_structure": "a calculated one from the Alexandria database"}, "values": {"sites": {"K1": {"Vzz_1e21_V_per_m2": -1.18, "asymmetry": 0.71, "Vzz_axis": "at 39° to its shortest bond (to Te)", "isotope": "39K", "quadrupole_coupling_size_MHz": 1.73, "highest_NQR_line_MHz": 0.934}, "K2": {"Vzz_1e21_V_per_m2": -0.96, "asymmetry": 0.13, "Vzz_axis": "along c", "isotope": "39K", "quadrupole_coupling_size_MHz": 1.4, "highest_NQR_line_MHz": 0.701}, "Ca": {"Vzz_1e21_V_per_m2": 0.27, "asymmetry": 0.28, "isotope": "43Ca", "quadrupole_coupling_size_MHz": 0.264, "highest_NQR_line_MHz": 0.056}, "U": {"Vzz_1e21_V_per_m2": null}, "Te1": {"Vzz_1e21_V_per_m2": 4.89, "asymmetry": 0.34}, "Te2": {"Vzz_1e21_V_per_m2": 5.13, "asymmetry": 0.24}}}, "ground_state": {"method": "r²SCAN+rVV10", "program": "dft", "energy_above_hull_meV_per_atom": 0, "magnetic_order": "antiferromagnetic"}, "notes_on_the_results": {"notes": ["In 10²¹ V/m², Vzz comes out as +0.83 (asymmetry 0.37) at U. That isn't given as a value, since the f shell may be partly filled, and this calculation can't be relied on for which of its orbitals are filled.", "The remaining notes are on the crystal's structure and ground state.", "The ground state's band edges weren't searched for again with spin–orbit coupling, so its gap with that may be too wide."]}, "run_times": {"this_property": ["r²SCAN+rVV10 single point with electric field gradients (24 atoms, 60 k-points, spin-polarised): 2.0 min on 16 vCPUs (Intel Xeon)."]}}